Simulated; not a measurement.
{"property": "binding energies and charge levels of a defect pair", "host": "rutile GeO₂", "formula": "GeO2", "space_group": "P4_2/mnm", "defect": "Al on a site of Ge next to Si on a site of Ge", "symbol": "Al_Ge–Si_Ge", "method": "The defects' values and the gaps are calculated by DFT, and not measured. The main ones are the hybrid HSE06's, with PBE0's and r²SCAN's beside them where those were obtained. The program is the DFT code, a plane-wave PAW code, at 420 eV, with one mean-value k-point in each supercell. In every functional the cell is held at r²SCAN's lattice, and the host's sites and the distances between them are r²SCAN's. At each charge r²SCAN relaxed many starts in the small cell (sites, bonds made or broken, spins and random moves), and the best of those in the main cell. HSE06 then relaxed the best few at the charges that might be stable, with further starts where a carrier might settle on one atom. PBE0, whose gap is wider, relaxed HSE06's lowest states again. Charged cells have Kumagai and Oba's correction (Phys. Rev. B 89, 195205), by our own code, with the static permittivity. Band edges are the perfect crystal's in the same functional, a hybrid's from a coarse mesh plus r²SCAN's change to a fine one, and they aren't shifted to the measured gap. As a check of the size, r²SCAN's lowest structures were relaxed again in the large cell. There is no spin–orbit coupling, dispersion term or vibrational energy. Each run's spin is collinear and fixed. Open shells with no net spin were tried only on dangling bonds in a covalent crystal, or where some moments had turned over by themselves. Holes on separate anions were mostly tried only with parallel spins, so their net spin is undecided.", "known_error": "Against 60 measured levels of pairs, most of them in Si and none a deep one in an oxide, this method's HSE06 missed by 0.09 eV on average and by at most 0.42, so close levels or spins may be in the wrong order, and 14 of the 60 came out metastable or at or beyond a band's edge. Against 18 measured binding energies HSE06 missed by 0.21 eV on average and by at most 0.74, nearly always binding too strongly. Other functionals' values weren't checked against measurements. Levels in wide-gap oxides and nitrides are probably less sure, since they move with the share of exact exchange. The large cell moved about 95% of r²SCAN's levels and bindings by 0.09 eV or less, though it tends to move a layered host's further. Searching 61 defects again, with three times the random moves, found a lower state in HSE06 for 5 of them, by 0.2 to 0.5 eV, and at 7 of 183 stable charges.", "definitions": "The two parts are nearest neighbours of their kinds of site, and an interstitial lies beside its partner or on an atom beside it. A binding energy is the separate parts' energy less the pair's, so it's positive where they attract. At a fixed charge the parts share it in the cheapest way that their counted states allow, which may leave a hole (h⁺) or an electron (e⁻) to the crystal. At a given Fermi level each has its own stable charge, and electrons come and go at that level. A neutral defect is the lowest of its neutral state and its charged ones with their carriers given to the crystal, at the band's edge or self-trapped. Each charge has the lowest sites, shape and spin that were found for it, so a level may join states on unlike sites. Levels are thermodynamic. Stable charges, structures and unlabelled values are HSE06's. A level at or just beyond an edge is of a localised state, and may lie inside the real gap, above all where HSE06's is too narrow. Another functional's values are for the same charges, from its own valence band, and may lie outside its own gap. They're left out where no such state was obtained in it, or its lowest isn't counted. A state isn't counted if a carrier has over 30% of its weight spread on the far half of the atoms, so shallow, hydrogen-like levels are missing, and such a donor or acceptor shows as charged across the gap. Nor is one in which the host breaks down at an extreme charge, by joining its anions with more holes than the parts bring or by further atoms leaving their sites, though most that have a milder charge's shape do count, as do most pairs with v_O at +2. Such states weren't searched in full. A state's energy is its cell's less the perfect cell's, with its electrons exchanged at the valence band's top and no reservoir for its atoms. Its nearest atoms are in Å from its middle. An atom's moment is the spin in its share of the cell, which can be a neighbour's dangling bond's. A small v is a vacancy.", "notes_with_values_in_HSE06_unless_they_name_another_method": [], "band_gap_eV": {"HSE06": 3.74, "PBE0": 4.47, "r2SCAN": 2.52}, "binding_energies": {"at_fixed_charge": [{"reaction": "Al_Ge(0) + Si_Ge(0) → Al_Ge–Si_Ge(0)", "binding_eV": {"HSE06": 0.17, "PBE0": 0.17}}, {"reaction": "Al_Ge(-1) + Si_Ge(0) → Al_Ge–Si_Ge(-1)", "binding_eV": {"HSE06": 0.0, "PBE0": 0.0, "r2SCAN": 0.0, "r2SCAN_in_the_large_cell": 0.02}}], "by_fermi_level_in_HSE06": [{"fermi_level": "the valence band's top", "reaction": "Al_Ge(0) + Si_Ge(0) → Al_Ge–Si_Ge(0)", "binding_eV": {"HSE06": 0.17}}, {"fermi_level": "mid-gap", "reaction": "Al_Ge(-1) + Si_Ge(0) → Al_Ge–Si_Ge(-1)", "binding_eV": {"HSE06": 0.0}}, {"fermi_level": "the conduction band's bottom", "reaction": "Al_Ge(-1) + Si_Ge(0) → Al_Ge–Si_Ge(-1)", "binding_eV": {"HSE06": 0.0}}], "between_neutral_defects_in_HSE06": {"binding_eV": {"HSE06": 0.17}, "with_their_carriers_in_the_crystal": []}, "further_apart_in_r2SCAN": {"charge": -1, "about": "Some pairings beyond nearest neighbours, on the nearest pair's kinds of site, each relaxed once at its spin, with no search. A negative energy means that it's bound more strongly.", "pairings": [{"sites_apart_Å": 4.41, "energy_above_the_nearest_pair_eV": {"r2SCAN": -0.01}}]}}, "stable_charges_in_HSE06": [0, -1], "charge_transition_levels": [{"transition": "(0/-1)", "above_valence_band_eV": {"HSE06": 0.4, "PBE0": 0.79}, "below_conduction_band_in_HSE06_eV": 3.34}], "parts_alone": {"Al_Ge": {"stable_charges_in_HSE06": [0, -1], "charge_transition_levels": [{"transition": "(0/-1)", "above_valence_band_eV": {"HSE06": 0.24, "PBE0": 0.63}, "below_conduction_band_in_HSE06_eV": 3.5}]}, "Si_Ge": {"stable_charges_in_HSE06": [0], "charge_transition_levels": []}}, "states": [{"method": "HSE06", "charge": 2, "stable_for_fermi_levels_eV": null, "net_spin_μB": 3, "structure": "One Si lies on a 6-fold site of Ge, with 6 O at 1.75 to 1.94 Å. One Al lies on a 6-fold site of Ge, with 6 O at 1.81 to 1.96 Å. Those two atoms are 3.59 Å apart. Its largest moments, in μB, are 0.81 on O, 0.81 on O and 0.74 on O.", "energy_eV": {"HSE06": 7413.942}, "of_which_Kumagai_Oba_correction_eV": 0.253}, {"method": "HSE06", "charge": 1, "stable_for_fermi_levels_eV": null, "net_spin_μB": 2, "structure": "One Si lies on a 6-fold site of Ge, with 6 O at 1.75 to 1.97 Å. One Al lies on a 6-fold site of Ge, with 6 O at 1.82 to 2.02 Å. Those two atoms are 3.70 Å apart. Its largest moments, in μB, are 0.84 on O and 0.82 on O.", "energy_eV": {"HSE06": 7413.369}, "of_which_Kumagai_Oba_correction_eV": 0.001}, {"method": "HSE06", "charge": 0, "stable_for_fermi_levels_eV": [0.0, 0.4], "net_spin_μB": 1, "structure": "One Si lies on a 6-fold site of Ge, with 6 O at 1.75 to 1.94 Å. One Al lies on a 6-fold site of Ge, with 6 O at 1.84 to 2.01 Å. Those two atoms are 3.63 Å apart. Its largest moments, in μB, are 0.81 on O.", "energy_eV": {"HSE06": 7413.281}, "of_which_Kumagai_Oba_correction_eV": 0, "nearest_atoms": ["Si 1.17 1.17 0.74", "Al -1.17 -1.17 -0.74", "O 2.41 2.41 0.74", "O 1.90 0.25 -0.59", "O 0.25 1.90 -0.59", "O 0.25 1.90 2.08", "O 1.90 0.25 2.08", "O -2.00 -2.00 -2.15", "O -1.97 -1.97 0.75", "O -0.28 -0.28 -2.12", "O -2.47 0.23 -0.67", "O 0.23 -2.47 -0.67", "O -0.20 -0.21 0.74"], "next_state_found": {"method": "HSE06", "higher_by_eV": {"HSE06": 0.07}, "net_spin_μB": 1, "structure": "One Al lies on a 6-fold site of Ge, with 6 O at 1.84 to 2.00 Å. One Si lies on a 6-fold site of Ge, with 6 O at 1.74 to 1.86 Å. Those two atoms are 2.92 Å apart. Its largest moments, in μB, are 0.78 on O."}}, {"method": "HSE06", "charge": -1, "stable_for_fermi_levels_eV": [0.4, 3.74], "net_spin_μB": 0, "structure": "One Al lies on a 6-fold site of Ge, with 6 O at 1.90 to 1.92 Å. One Si lies on a 6-fold site of Ge, with 6 O at 1.76 to 1.86 Å. Those two atoms are 2.80 Å apart.", "energy_eV": {"HSE06": 7413.681}, "of_which_Kumagai_Oba_correction_eV": 0.274, "nearest_atoms": ["Al 0.00 0.00 -1.40", "Si 0.00 0.00 1.40", "O 0.83 -0.83 0.09", "O -0.83 0.83 0.09", "O -0.83 0.83 2.79", "O 0.83 -0.83 2.79", "O -1.31 -1.31 1.43", "O 1.31 1.31 1.43", "O -0.86 0.86 -2.86", "O 0.86 -0.86 -2.86", "O 1.36 1.36 -1.43", "O -1.36 -1.36 -1.43"]}], "search": {"charges_tried": [-3, -2, -1, 0, 1, 2], "r2SCAN_relaxations_in_the_small_cell": 239, "r2SCAN_relaxations_in_the_main_cell": 17, "HSE06_relaxations": 23}, "host_crystal": {"lattice": "relaxed in r²SCAN", "primitive_cell_Å": ["0.0000 0.0000 2.8698", "4.4105 0.0000 0.0000", "0.0000 4.4105 0.0000"], "atoms_Å": ["Ge 0.0000 0.0000 0.0000", "Ge 2.2052 2.2052 1.4349", "O 1.3496 1.3496 0.0000", "O 3.0609 3.0609 0.0000", "O 0.8556 3.5549 1.4349", "O 3.5549 0.8556 1.4349"], "static_permittivity_in_r2SCAN_xx_yy_zz": [14.1, 14.1, 10.4], "supercells": {"small": {"atoms": 84, "nearest_image_Å": 9.7}, "main": {"atoms": 144, "nearest_image_Å": 12.3, "matrix": [[3, 0, 2], [-3, 2, 0], [-3, 0, 2]], "k_point": [0.23, -0.23, 0.25]}, "large": {"atoms": 360, "nearest_image_Å": 16.4}}}, "run_times": ["search of many r²SCAN relaxations, four at a time, in the small cell, 8 runs (84 atoms): 512 to 1,688 s each on 16 vCPUs (AMD EPYC).", "r²SCAN relaxation, in the main cell, 19 runs: 38 to 243 s each on 8 vCPUs (AMD EPYC).", "HSE06 band edges, in the primitive cell (6 atoms): 9 s on 32 vCPUs (AMD EPYC).", "r²SCAN band edges, in the primitive cell, 2 runs (6 atoms): 5 to 11 s each on 32 vCPUs (AMD EPYC).", "HSE06 relaxation, in the main cell, 24 runs: 5 to 25 s each on one H100.", "r²SCAN relaxation, in the large cell, 4 runs: 5 to 9 s each on one H100.", "PBE0 relaxation, in the main cell, 4 runs: 5 to 8 s each on one H100.", "PBE0 band edges, in the primitive cell (6 atoms): 12 s on 32 vCPUs (AMD EPYC)."]}